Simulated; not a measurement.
{"formula": "RhPt2Bi4", "space_group": "C2/m", "property": "electric field gradients and quadrupole couplings", "method": {"name": "r²SCAN", "program": "dft", "known_error": "These runs use's own PAW data, which differ from the ground state's."}, "notes": ["Spin–orbit coupling is left out, which can move the gradients at and beside Pt and Bi. In our tests it moved some heavy elements' by next to nothing, and Bi's in Bi₂Se₃ by over half.", "We haven't compared a gradient at Pt with measurement, so the known error doesn't cover it."], "caution": "Some of these results are doubtful; see the notes after them.", "values": {"sites": {"Rh": {"Vzz_1e21_V_per_m2": -1.62, "asymmetry": 0.84}, "Pt": {"Vzz_1e21_V_per_m2": -6.8, "asymmetry": 0.4}, "Bi1": {"Vzz_1e21_V_per_m2": -13.9, "asymmetry": 0.31, "Vzz_axis": "towards a neighbouring Rh", "isotope": "209Bi", "quadrupole_coupling_size_MHz": 142, "highest_NQR_line_MHz": 23.5}, "Bi2": {"Vzz_1e21_V_per_m2": 33.9, "asymmetry": 0.05, "Vzz_axis": "at 80° to its shortest bond (to Rh)", "isotope": "209Bi", "quadrupole_coupling_size_MHz": 346, "highest_NQR_line_MHz": 57.6}}}, "structure": {"cell": {"a": 13.268, "b": 4.18, "c": 7.127, "beta": 120.86}, "sites": [["Rh", "2a", 0, 0, 0], ["Pt", "4i", 0.2541, 0, 0.2676], ["Bi", "4i", 0.1175, 0, 0.459], ["Bi", "4i", 0.374, 0, 0.0368]], "relaxed_in": "r²SCAN", "starting_structure": "a calculated one from the Alexandria database"}, "ground_state": {"method": "r²SCAN", "program": "dft", "energy_above_hull_meV_per_atom": 0, "magnetic_order": "none"}, "notes_on_the_results": {"notes": ["The gradients are for atoms at rest. Vzz is the tensor's principal value of largest size. A coupling is the size of eQVzz/h, for the isotope's tabulated quadrupole moment Q (Stone, IAEA, INDC(NDS)-0833, 2021, and for Bi arXiv:2503.19488). A site's number counts its element's sites in the structure's order.", "By Löwdin's projections in the DFT code, Bi1's p orbital along the axis of Vzz holds 1.08 electrons, and the two across it 1.04 each on average; Bi2's p orbital along the axis of Vzz holds 0.96 electrons, and the two across it 1.07 each on average. These counts move charge from anions to cations, so they compare only between sites with like neighbours, and to about 0.03 electron. In our tests an imbalance of under 0.2 electron followed the gradient poorly.", "The gradient at Pt is what is left of large parts that cancel.", "At Rh and Pt, a coarser mesh of k-points may change the gradient by up to a quarter, or by 0.04 × 10²¹ V/m² where it is small.", "Where the asymmetry is near 1, Vzz's sign and axis say little."]}, "run_times": {"this_property": ["r²SCAN single point with electric field gradients (7 atoms, 2,400 k-points): 63 s on 16 vCPUs (Intel Xeon).", "r²SCAN single point with electric field gradients on a coarser k-mesh as a check (7 atoms, 1,215 k-points): 51 s on 4 vCPUs (Intel Xeon).", "r²SCAN single point (7 atoms, 540 k-points): 13 s on 16 vCPUs (AMD EPYC).", "Together these used 24 vCPU-minutes."]}}